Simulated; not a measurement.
{"formula": "LaNi3Zn2", "space_group": "P6/mmm", "property": "Bader charges", "method": {"name": "r²SCAN, with Bader's analysis of the density", "program": "our DFT code", "known_error": "In our tests on over 100 crystals, our DFT code's and VASP's mean charges of an element differed by 0.01 e in the median, and by about 0.3 e at most, in perchlorates, where our DFT code's match a calculation with all the electrons."}, "notes": ["A Bader charge is not an oxidation state: in a salt it's usually smaller, and in an alloy it also counts how the atoms share the space.", "Our own script averages the atoms' charges, and gives any maximum of the density on a bond between two like atoms of a non-metal or metalloid to those atoms.", "Electrons between the atoms, as in an electride, count as an atom's unless the density has a maximum there."], "caution": "The crystal's structure or ground state is in some doubt; see the notes after the results.", "values": {"mean_charges_e": {"La": 1.46, "Ni": -0.44, "Zn": -0.07}, "mean_basin_volumes_Å3": {"La": 20.7, "Ni": 14.8, "Zn": 13.2}}, "structure": {"cell": {"a": 5.237, "c": 3.846}, "sites": [["La", "1a", 0, 0, 0], ["Ni", "3g", 0.5, 0, 0.5], ["Zn", "2c", "1/3", "2/3", 0]], "relaxed_in": "r²SCAN", "starting_structure": "a calculated one from the Materials Project"}, "ground_state": {"method": "r²SCAN", "program": "our DFT code", "energy_above_hull_meV_per_atom": 30, "magnetic_order": "none"}, "repeats": [{"of": "Bader's analysis", "report": ["The program critic2 divided VASP's r²SCAN density of our DFT code's structure among the atoms by Bader's method.", "Bader charges, in e, as each element's mean: La +1.45, Ni −0.44 and Zn −0.06."]}], "notes_on_the_results": {"notes": ["The remaining notes are on the crystal's structure and ground state.", "The crystal lies 30 meV per atom above another structure of this formula, one built by analogy with a form of TbNi₃Ga₂, in space group P6/mmm too but with its atoms arranged differently."]}, "run_times": {"this_property": ["Our DFT code, r²SCAN single point with Bader charges (6 atoms, 1,300 k-points): 15 s on 4 vCPUs (AMD EPYC)."]}}